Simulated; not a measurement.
{"formula": "Ba2Sr2Sb3", "space_group": "C2/m", "property": "relaxed structure and formation energy", "method": {"name": "r²SCAN+rVV10", "program": "dft", "known_error": "On compounds with a large volume per atom in our tests, it missed measured formation enthalpies by 0.06 eV per atom and volumes by 1.7% on average. Its competing phases and elements may have used one too. Put on one zero, their energies agreed within 0.13 meV per atom in nine of ten, but about one magnetic run in fifty ended in another state."}, "notes": ["A learned potential took the relaxation's first steps, and DFT finished it. No distortion of lower symmetry was looked for, except any that an order of spins or orbitals brings, so the crystal may be unstable against one.", "The values with spin–orbit coupling rest on a further run, with no atom moved. All the others leave it out.", "The hull is built from a list of measured and predicted phases of these elements, in the same method. Most of those were relaxed by a learned potential and then loosely by DFT, which in a few left the potential's cell as it was.", "A label such as Ba1 counts that element's sites, in the structure's order.", "Our list of phases has no other structure of this formula, so none was compared.", "Without spin–orbit coupling, a narrow gap in r²SCAN+rVV10 of a compound of Sb, Te, Hg or Tl can be too wide as well as too narrow."], "values": {"formation_energy_eV_per_atom": -1.226, "energy_above_hull_meV_per_atom": 66, "cohesive_energy_eV_per_atom": 3.62, "band_gap_eV": 0.9, "gap_is_direct": false, "least_direct_gap_eV": 0.99, "density_g_per_cm3": 4.77, "volume_Å3_per_atom": 40.54, "magnetic_order": "none", "formation_energy_with_spin_orbit_eV_per_atom": -1.227, "band_gap_with_spin_orbit_eV": 0.84, "least_direct_gap_with_spin_orbit_eV": 0.91, "dimensions_of_bonding": 3, "is_polar": false, "nearest_neighbours_Å": {"Sb–Sb": 2.87, "Sr–Sb": 3.23, "Ba–Sb": 3.49}, "neighbours": {"Ba1": "6 Sb (4 at 3.52, 1 at 3.65 and 1 at 4.36 Å), 5 Sr (2 at 3.96, 2 at 4.06 and 1 at 4.15 Å) and 1 Ba at 4.07 Å", "Ba2": "7 Sb at 3.49 to 3.99 Å, 1 Ba at 4.07 Å and 1 Sr at 4.20 Å", "Sr1": "5 Sb at 3.30 to 3.50 Å, 3 Ba (2 at 4.06 and 1 at 4.15 Å) and 2 Sr at 4.14 Å", "Sr2": "4 Sb (2 at 3.23, 1 at 3.32 and 1 at 3.35 Å), 3 Ba (2 at 3.96 and 1 at 4.20 Å) and 3 Sr (1 at 3.99 and 2 at 4.14 Å)", "Sb1": "3 Sr (2 at 3.23 and 1 at 3.31 Å) and 4 Ba (1 at 3.49, 1 at 3.65 and 2 at 3.71 Å)", "Sb2": "5 Sr at 3.30 to 3.50 Å and 3 Ba (2 at 3.52 and 1 at 4.36 Å)", "Sb3": "1 Sb at 2.87 Å, 1 Sr at 3.46 Å and 6 Ba (2 at 3.52, 2 at 3.80 and 2 at 3.99 Å)"}, "lowest_mixture_of_other_formulas": [{"formula": "Ba2Sr3Sb4", "space_group": "P2_1/c", "share_of_atoms": 0.643, "formation_energy_eV_per_atom": -1.295, "structure_is_by_analogy": true}, {"formula": "Ba3Sb2", "space_group": "Pnma", "share_of_atoms": 0.238, "formation_energy_eV_per_atom": -1.299, "structure_is_from": "our own calculations"}, {"formula": "Sr3Sb2", "space_group": "Pnma", "share_of_atoms": 0.119, "formation_energy_eV_per_atom": -1.257, "structure_is_by_analogy": true}], "energy_above_that_mixture_meV_per_atom": 66}, "structure": {"cell": {"a": 18.053, "b": 5.35, "c": 14.341, "beta": 124.97}, "sites": [["Ba", "4i", 0.062, 0, 0.2962], ["Ba", "4i", 0.15, 0, 0.0379], ["Sr", "4i", 0.2472, 0, 0.647], ["Sr", "4i", 0.4172, 0, 0.3307], ["Sb", "4i", 0.1779, 0, 0.8166], ["Sb", "4i", 0.3564, 0, 0.5095], ["Sb", "4i", 0.4693, 0, 0.8831]], "relaxed_in": "r²SCAN+rVV10", "before_relaxation": {"source": "a calculated one from the Open Quantum Materials Database", "space_group": "C2/m", "cell": {"a": 18.285, "b": 5.377, "c": 14.502, "beta": 124.99}, "sites": [["Ba", "4i", 0.0604, 0, 0.295], ["Ba", "4i", 0.1511, 0, 0.0387], ["Sr", "4i", 0.2474, 0, 0.6471], ["Sr", "4i", 0.4164, 0, 0.3323], ["Sb", "4i", 0.1783, 0, 0.8167], ["Sb", "4i", 0.3574, 0, 0.5115], ["Sb", "4i", 0.4697, 0, 0.883]]}}, "notes_on_the_results": {"notes": ["The formation energy is relative to bcc Ba, fcc Sr (ferromagnetic in r²SCAN+rVV10, unlike the real metal; the moments lower it by about 8 meV per atom) and rhombohedral Sb.", "The relaxed crystal is itself among the listed phases, one from OQMD.", "No moments survive from a start with parallel spins.", "The band gap is indirect, from the zone-boundary point k = (1, 0, −0.5) to the zone-boundary point k = (0, 0, 0.5). The least direct gap lies at the zone-boundary point k = (0, 0, 0.5). Here k is in the reciprocal axes of the conventional cell."]}, "run_times": {"relaxation_and_ground_state": ["The learned potential PET-MAD, first guess at the structure, which DFT may not use (14 atoms): 17 s on 4 vCPUs (AMD EPYC).", "r²SCAN+rVV10 single point (14 atoms, 24 k-points, spin-polarised): 11 s on 16 vCPUs (AMD EPYC).", "r²SCAN+rVV10 single point (14 atoms, 24 k-points): 24 s on 4 vCPUs (AMD EPYC).", "r²SCAN+rVV10 relaxation, 2 runs (14 atoms): 18 s (24 k-points, 7 steps) and 18 s (81 k-points, 2 steps) on 16 vCPUs (AMD EPYC).", "r²SCAN+rVV10 single point with band energies, 2 runs (14 atoms, 48 k-points): 16 s (bands at 53 k-points) and 29 s (bands at 88 k-points) on 16 vCPUs (AMD EPYC).", "r²SCAN+rVV10+SOC single point with band energies (14 atoms, 24 k-points, bands at 10 k-points): 33 s on 16 vCPUs (AMD EPYC).", "Together these used 36 vCPU-minutes."]}}